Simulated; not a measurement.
{"formula": "Hf5MoFe4", "space_group": "P4/mmm", "property": "magnetic ground state among collinear orders", "method": {"name": "r²SCAN", "program": "dft", "known_error": "On metals of V to Ni other than oxides and halides in our tests, it told rightly whether a magnet has a net moment or is an antiferromagnet in 82 of 96, made strong magnets' net moments 14% too large on average, and gave moments to 13 of 22 that have no magnetic order. Its competing phases and elements may have used any of our builds. Put on one zero, their energies agreed within 0.13 meV per atom in nine of ten, but about one magnetic run in fifty ended in another state."}, "notes": ["The moments are spins alone, and a site's is that within a sphere whose radius is about 0.4 of its atom's shortest bond.", "A label such as Hf2 counts that element's sites, in the structure's order.", "The values with spin–orbit coupling rest on a further run, with no atom moved and the spins started along c. All the others leave it out.", "r²SCAN puts the magnetic metals Cr, Fe and Co too low in energy beside many of their compounds, so one that has been made can seem unstable, most of all where that element is among its competing phases.", "Plain r²SCAN's moments in the antiferromagnetic metals that we tested were about right where the measured ones are large, but 1 to 2 μB too high where those are about 2 μB or less. Plain r²SCAN also gives moments, small or large, to many metals that have no magnetic order."], "caution": "Some of these results are doubtful; see the notes after them.", "values": {"magnetic_order": "antiferromagnetic", "kind_of_order_is_decided_in_this_method": false, "net_moment_μB_per_formula_unit": 0.0, "site_moments_μB": {"Hf2": [0.03, -0.03], "Hf3": [0.16, -0.16], "Mo": [0.13, -0.13], "Fe1": [1.13, -1.13], "Fe2": [1.4, -1.4]}, "with_spin_orbit": {"sizes_of_spin_moments_μB": {"Hf": {"from": 0.0, "to": 0.15}, "Fe": {"from": 1.01, "to": 1.3}}}, "without_it_on_the_same_k_points": {"sizes_of_spin_moments_μB": {"Hf": {"from": 0.0, "to": 0.15}, "Fe": {"from": 1.04, "to": 1.29}}}, "list_of_orders": [{"order": "spins opposed in all of the Fe1–Fe1 pairs at 3.10 Å, all of the Fe1–Fe2 pairs at 3.10 Å, none of the Fe1–Fe1 pairs at 3.15 Å, all of the Fe1–Mo pairs at 6.44 Å and none of the Fe2–Fe2 pairs at 6.68 Å (0.7 to 1.2 μB on Fe)", "energy_meV_per_magnetic_atom": -5.5}, {"order": "parallel spins on Fe2 with Fe1 opposed (0.2 to 1.1 μB on Fe)", "energy_meV_per_magnetic_atom": -3.3}, {"order": "parallel spins on Fe2 with Fe1 opposed (0.3 to 1.1 μB on Fe)", "energy_meV_per_magnetic_atom": -3.2}, {"order": "no moments", "energy_meV_per_magnetic_atom": 0}]}, "structure": {"cell": {"a": 3.179, "c": 15.899}, "sites": [["Hf", "1a", 0, 0, 0], ["Hf", "2g", 0, 0, 0.1948], ["Hf", "2g", 0, 0, 0.3906], ["Mo", "1d", 0.5, 0.5, 0.5], ["Fe", "2h", 0.5, 0.5, 0.0974], ["Fe", "2h", 0.5, 0.5, 0.2928]], "relaxed_in": "r²SCAN", "starting_structure": "a calculated one from the Alexandria database"}, "ground_state": {"method": "r²SCAN", "program": "dft", "energy_above_hull_meV_per_atom": 101}, "notes_on_the_results": {"notes": ["By their coarse meshes of k-points, the list's energies can be several meV off.", "The magnetic order is undecided, since the lowest states are too close to rank with confidence. One of them has a net moment of 0.6 μB per formula unit, and the values are for another. Spins are opposed in all of the Fe1–Fe1 pairs at 3.10 Å and in all of the Fe1–Fe2 pairs at 3.11 Å.", "This is the lowest state found from 34 collinear starts. The list's distances and energies, per Fe, are from rougher runs with fewer k-points, on the structure relaxed from parallel spins. The order that ends lowest has all of Fe1–Fe1 at 3.10 Å, all of Fe1–Fe2 at 3.10 Å, none of Fe1–Fe1 at 3.15 Å and none of Fe2–Fe2 at 6.68 Å opposed. With the two compared states relaxed and with the full k-points, this state lies 11.6 meV per Fe below the state without moments. The list leaves out further states, from −2.5 up."]}}